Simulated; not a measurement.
{"formula": "TlPbPSe4", "space_group": "Pna2_1", "property": "spin–orbit splittings at the band edges", "method": {"name": "r²SCAN with spin–orbit coupling", "program": "dft", "known_error": "In our tests on 11 semiconductors with no atom heavier than tellurium, r²SCAN's split-off energies were typically 5% under the measured ones (in Carrier and Wei, arXiv:cond-mat/0403409), while its gaps are usually too narrow, and its spin splittings have had only one test against measurement (Sakano et al., arXiv:1205.3005)."}, "notes": ["The bands, and so the gap, were made self-consistent with spin–orbit coupling, with no atom moved.", "Coordinates of k are in the reciprocal axes of the conventional cell.", "The remaining notes are on the crystal's structure and ground state.", "With spin–orbit coupling a gap in r²SCAN+rVV10 is usually too narrow, so it needn't be nearer the real one than the gap without."], "caution": "The crystal's structure or ground state is in some doubt; see the notes after the results.", "structure": {"cell": {"a": 12.956, "b": 8.725, "c": 6.951}, "sites": [["Tl", "4a", 0.1143, 0.1289, 0], ["Pb", "4a", 0.1277, 0.6164, 0.033], ["P", "4a", 0.1515, 0.3728, 0.4852], ["Se", "4a", 0.0495, 0.1702, 0.4887], ["Se", "4a", 0.061, 0.5887, 0.4621], ["Se", "4a", 0.2491, 0.3768, 0.7457], ["Se", "4a", 0.2398, 0.858, 0.7416]], "relaxed_in": "r²SCAN+rVV10", "starting_structure": "a guess, made by putting other elements into another crystal's structure, and relaxing or resizing it with learned potentials"}, "values": {"r²SCAN_gap_without_the_coupling_eV": 1.45, "r²SCAN_gap_with_the_coupling_eV": 1.31, "valence_top_at": "near k = (0, 0.41, 0.11)", "conduction_bottom_at": "near k = (0, 0.01, 0)", "valence_spin_splitting_meV": 54, "conduction_spin_splitting_meV": 1, "conduction_spin_splitting_coefficient_α_eV_Å": 0.1}, "ground_state": {"method": "r²SCAN+rVV10", "program": "dft", "energy_above_hull_meV_per_atom": 0, "magnetic_order": "none"}, "notes_on_the_results": {"notes": ["Without the coupling, neither edge is a threefold level that lies clear of the other bands, so no split-off energy is given.", "Spins at the valence edge: the band's two branches lie 54 meV apart. The edge lies 0.120 Å⁻¹ from the zone-boundary point k = (0, 0.5, 0), where time reversal makes them meet, and 85 meV higher than the band there. That is more than the splitting, so the edge has been moved by something else, and no Rashba coefficient describes it. Close to that point the band's branches part by 2αk, with α of 1.77 eV Å along [0 1 0] and next to nothing across it, which doesn't count as the edge's.", "Spins at the conduction edge: the band's two branches lie within 1 meV of each other. Near Γ they part by 2αk, with a linear coefficient α of 0.10 eV Å across [0 0 1] and next to nothing along it. The spins turn the opposite way to k as k goes round the point, in Dresselhaus's pattern. Their component along any one axis makes up at most 54% of their squared length, with each direction of k weighted by its splitting squared.", "The remaining notes are on the crystal's structure and ground state.", "The ground state's band edges weren't searched for again with spin–orbit coupling, so its gap with that may be too wide.", "Spin–orbit coupling narrows the gap in r²SCAN+rVV10 little, if at all. In our tests on such compounds of Pb, Bi or Po, that gap was typically 20 to 30% narrower than HSE06's, which may itself be too wide."]}, "run_times": {"this_property": ["r²SCAN single point (28 atoms, 18 k-points): 36 s on 4 vCPUs (AMD EPYC).", "r²SCAN single point (28 atoms, 48 k-points): 41 s on 16 vCPUs (Intel Xeon).", "r²SCAN single point with band energies, 3 runs (28 atoms, 18 k-points): from 43 s (bands at 17 k-points) to 83 s (bands at 44 k-points) on 16 vCPUs, summing to 3.2 min.", "r²SCAN+SOC single point with band energies (28 atoms, 18 k-points, with a search for the band edges): 2.5 h on 16 vCPUs (AMD EPYC).", "Together these used 41 vCPU-hours."]}}